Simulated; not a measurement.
{"formula": "Cs3Li2PuCl9", "space_group": "P-3m1", "property": "relaxed structure and formation energy", "method": {"name": "r²SCAN+rVV10", "program": "dft", "known_error": "On compounds of Pa to Cm in our tests, with or without rVV10, it missed over 50 measured formation enthalpies by 0.07 to 0.08 eV per atom and 147 volumes by 2.2% on average."}, "notes": ["A learned potential took the relaxation's first steps, and DFT finished it. No distortion of lower symmetry was looked for, except any that an order of spins or orbitals brings, so the crystal may be unstable against one.", "The values with spin–orbit coupling rest on a further run, with no atom moved and the spins started along c. All the others leave it out. With Pa to Cm we haven't tested the coupling's effect on the formation energy against measurement, and it can differ much between functionals and between programs.", "The hull is built from a list of measured and predicted phases of these elements, in the same method. Most of those were relaxed by a learned potential and then loosely by DFT, which in a few left the potential's cell as it was.", "In our tests the cohesive energies of Th to Cm missed by up to 1 eV per atom.", "The density takes Pu's mass number as 244.", "A label such as Cs1 counts that element's sites, in the structure's order.", "The formation energy is relative to bcc Cs, bcc Li, distorted δ-Pu (not its usual form, antiferromagnetic in r²SCAN+rVV10, unlike the real metal) and Cl₂ molecules.", "Our list of phases has no other structure of this formula, so none was compared.", "A partly filled 5f shell has several states in r²SCAN, and a calculation can end in one that is up to 0.1 eV per atom above the lowest, with another gap and another ranking of the magnetic orders.", "The moments on plutonium are the spins alone, without the orbital moment, which opposes the spin and is usually as large or larger. The real moments on plutonium, and their order, may be quite different, or they may vanish.", "Plutonium has no stable isotope, so this crystal is radioactive.", "r²SCAN+rVV10 can choose the wrong magnetic order, or give one to a crystal that really has none."], "caution": "Some of these results are doubtful; see the notes after them.", "values": {"formation_energy_eV_per_atom": -2.28, "energy_above_hull_meV_per_atom": 12, "cohesive_energy_eV_per_atom": 3.69, "band_gap_eV": 0.96, "gap_is_direct": true, "least_direct_gap_eV": 0.96, "density_g_per_cm3": 3.8, "volume_Å3_per_atom": 28.42, "magnetic_order": "ferromagnetic", "kind_of_order_is_decided_in_this_method": false, "net_moment_μB_per_formula_unit": 4.0, "formation_energy_with_spin_orbit_eV_per_atom": -2.29, "band_gap_with_spin_orbit_eV": 1.15, "dimensions_of_bonding": 3, "is_polar": false, "nearest_neighbours_Å": {"Li–Cl": 2.32, "Pu–Cl": 2.59, "Cs–Cl": 3.52}, "neighbours": {"Cs1": "12 Cl (6 at 3.66 and 6 at 3.74 Å) [CsCl₁₂ cuboctahedron]", "Cs2": "12 Cl (3 at 3.52, 6 at 3.67 and 3 at 3.91 Å) and 1 Li at 3.78 Å [CsCl₁₂ cuboctahedron]", "Li": "6 Cl (3 at 2.32 and 3 at 3.00 Å) [LiCl₆ octahedron, uneven bonds, angles 75 to 104°]", "Pu": "6 Cl at 2.59 Å [PuCl₆ octahedron]", "Cl1": "2 Li at 2.32 Å (180° apart) and 4 Cs (2 at 3.52 and 2 at 3.66 Å)", "Cl2": "1 Pu at 2.59 Å, 1 Li at 3.00 Å and 4 Cs (2 at 3.67, 1 at 3.74 and 1 at 3.91 Å)"}, "lowest_mixture_of_other_formulas": [{"formula": "Cs2PuCl6", "space_group": "P-3m1", "share_of_atoms": 0.6, "formation_energy_eV_per_atom": -2.354, "structure_is_from": "the Materials Project"}, {"formula": "Cs3Li2Cl5", "space_group": "Imm2", "share_of_atoms": 0.222, "formation_energy_eV_per_atom": -2.257, "structure_is_from": "the Materials Project"}, {"formula": "LiCl", "space_group": "Fm-3m", "share_of_atoms": 0.178, "formation_energy_eV_per_atom": -2.126, "structure_is_from": "the Materials Project"}], "energy_above_that_mixture_meV_per_atom": 12}, "structure": {"cell": {"a": 7.316, "c": 9.197}, "sites": [["Cs", "1a", 0, 0, 0], ["Cs", "2d", "1/3", "2/3", 0.306], ["Li", "2d", "1/3", "2/3", 0.895], ["Pu", "1b", 0, 0, 0.5], ["Cl", "3e", 0.5, 0, 0], ["Cl", "6i", 0.1664, 0.8336, 0.6642]], "relaxed_in": "r²SCAN+rVV10", "before_relaxation": {"source": "a calculated one from the Alexandria database", "space_group": "P-3m1", "cell": {"a": 7.57, "c": 9.595}, "sites": [["Cs", "1a", 0, 0, 0], ["Cs", "2d", "1/3", "2/3", 0.3085], ["Li", "2d", "1/3", "2/3", 0.9127], ["Pu", "1b", 0, 0, 0.5], ["Cl", "3e", 0.5, 0, 0], ["Cl", "6i", 0.1619, 0.8381, 0.6563]]}}, "notes_on_the_results": {"notes": ["Another state ties with parallel spins, which are shown by convention.", "Through its 6 Cl, Li shares corners with 3 Li (Li–Cl–Li 180°) and 3 Pu. Through its 6 Cl, Pu shares corners with 6 Li. That count leaves out Cs.", "The magnetic order is undecided, since the lowest states are too close to rank with confidence. The spins lie 7.3 Å or more apart and hardly couple, so they would be paramagnetic at all but the lowest temperatures.", "The band gap is direct, at A. Both edges of the gap belong to the majority spin. r²SCAN puts the filled 5f levels of plutonium too high and the empty ones too low, so the real gap may be much wider than r²SCAN's, as it was by 1.5 to 2 eV in our tests of three dioxides."]}, "run_times": {"relaxation_and_ground_state": ["The learned potential PET-OMat, first guess at the structure, which DFT may not use (15 atoms): 8 s on 4 vCPUs (AMD EPYC).", "r²SCAN+rVV10 single point (15 atoms, 18 k-points, spin-polarised): 2.0 min on 4 vCPUs (Intel Xeon).", "r²SCAN+rVV10 single point, 7 runs (spin-polarised): from 34 s (15 atoms, 4×4×4 k-mesh, light settings) to 4.0 min (30 atoms, 72 k-points) on 16 vCPUs (Intel Xeon), summing to 10 min.", "r²SCAN+rVV10 relaxation, 2 runs (15 atoms, spin-polarised): 51 s (4×4×4 k-mesh, 2 steps) and 1.8 min (18 k-points, 6 steps) on 16 vCPUs (Intel Xeon).", "r²SCAN+rVV10 single point with band energies, 3 runs (15 atoms, spin-polarised): from 30 s (144 k-points, bands at 8 k-points) to 66 s (144 k-points, bands at 38 k-points) on 16 vCPUs (Intel Xeon), summing to 2.2 min.", "r²SCAN+rVV10+SOC single point with band energies, 2 runs (15 atoms, 36 k-points): 2.3 min (bands at 10 k-points) and 5.5 min (with a search for the band edges over many further k-points) on 16 vCPUs (Intel Xeon).", "Together these used 6.2 vCPU-hours."]}}